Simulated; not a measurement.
{"formula": "TiV2N", "space_group": "P4/nmm", "property": "surface energy and work function", "of": {"face": "(1 0 0)", "termination": "TiV2N, with TiV2N at 1.51 Å beneath it as cut"}, "method": {"name": "r²SCAN on a slab", "program": "dft", "known_error": "In our r²SCAN tests on four faces of Fe and Ni, work functions were 0.25 to 1.0 eV too low, and Fe's mean surface energy matched measurement; other magnets' are untested."}, "notes": ["The slab was started in the crystal's magnetic order, and no other was tried at the face.", "The surface stress is rough: in our test on one face of a metal, it went from 0.8 to 1.9 N/m with the mesh and the thickness.", "The moments are sizes, for each element's outermost atoms, however deep those lie. Each is within a sphere whose radius is about 0.4 of its atom's shortest bond, so a change in that bond at the face changes the value by that alone.", "The cut breaks 32.1 V–V (2.55 to 3.01 Å), 12.8 Ti–N (2.13 to 2.14 Å), 12.8 Ti–Ti (2.93 to 3.01 Å) and 12.8 Ti–V (2.92 to 2.93 Å) bonds per nm², for the two new faces together.", "The slab is bare and stoichiometric. A learned potential (PET-OMat) chose its cut and starting positions, from which r²SCAN relaxed it. A reconstruction may have been missed, and no other thickness was tried.", "The remaining notes are on the crystal's structure and ground state.", "r²SCAN can give a metal moments that are too large, or that the real one lacks, and can choose the wrong order."], "caution": "The crystal's structure or ground state is in some doubt; see the notes after the results.", "structure": {"origin_choice": 2, "cell": {"a": 3.015, "c": 10.33}, "sites": [["Ti", "2c", 0.25, 0.25, 0.0977], ["V", "2c", 0.25, 0.25, 0.4285], ["V", "2c", 0.25, 0.25, 0.708], ["N", "2c", 0.25, 0.25, 0.8987]], "relaxed_in": "r²SCAN", "starting_structure": "a calculated one from the Alexandria database", "slab": {"atoms": 64, "thickness_A": 12.1, "surface_cell": {"a": 6.03, "b": 10.33, "gamma": 90.0}}}, "values": {"surface_energy_J_per_m2": 2.7, "work_function_eV": 3.71, "tensile_surface_stress_averaged_over_directions_N_per_m": 1.4, "outer_atoms_move_out_from_slab_middle_A": {"V": -0.03, "Ti": -0.18, "N": -0.1}, "moment_within_spheres_of_topmost_atoms_μB": {"V": 1.62}, "their_moment_within_spheres_in_the_crystal_μB": {"V": {"least": 0.24, "greatest": 0.92}}}, "ground_state": {"method": "r²SCAN", "program": "dft", "energy_above_hull_meV_per_atom": 5, "magnetic_order": "antiferromagnetic"}, "notes_on_the_results": {"notes": ["The remaining notes are on the crystal's structure and ground state.", "In its magnetic order, a distortion strains the crystal by up to 0.3%, which is averaged out in the structure that is given."]}, "run_times": {"this_property": ["The learned potential PET-OMat, first guess at the structure, which DFT may not use (16 atoms): 12 s on 4 vCPUs (Intel Xeon).", "The learned potential PET-OMat, screening and relaxations of candidate slabs, 4 runs: from 36 s (at most 96 atoms, 1 face) to 1.9 min (at most 96 atoms, 9 faces) on 16 vCPUs, summing to 4.6 min.", "r²SCAN relaxation in a fixed cell, 3 runs (spin-polarised, cell with vacuum): from 43 s (32 atoms, 81 k-points, 5 steps) to 6.3 min (64 atoms, 24 k-points, 6 steps) on 16 vCPUs, summing to 13 min.", "r²SCAN single point, 5 runs (spin-polarised): from 44 s (32 atoms, 169 k-points, cell with vacuum) to 3.1 min (64 atoms, 45 k-points, cell with vacuum) on 16 vCPUs, summing to 8.6 min.", "r²SCAN single point (16 atoms, 1,183 k-points, spin-polarised): 4 s on one H100 GPU.", "Together these used 6.9 vCPU-hours and 4 s of an H100.", "These runs were for 3 cuts of its faces together."]}}